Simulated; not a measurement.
{"formula": "FeScF6", "space_group": "R-3", "property": "Raman spectrum", "method": {"name": "harmonic modes at Γ, from force constants by displacements in r²SCAN+U, and Raman tensors by perturbation theory in PBEsol, with Placzek's formula for a powder's areas at 532 nm and 300 K, off resonance", "program": "The DFT code, with our own scripts for the modes, their symmetries and their areas", "known_error": "In our tests on 11 magnets with a gap, ten of them with a U, half of 62 measured Raman lines were met within 1.2%, and nine in ten within 3.8%."}, "notes": ["Strongest means of largest area. Widths aren't calculated, and a narrow line may stand taller.", "At third order the DFT code takes a magnet only in a GGA without a U, whose gap is usually far too narrow, and the response may then be several times too large. So the lines' areas, the permittivity and any longitudinal frequency are unsettled, and nothing that rests on them counts as a value.", "Only a few kinds of bond are examined in naming a mode's motion, so it may also stretch others.", "Scattering by magnons is left out.", "The remaining notes are on the crystal's structure and ground state.", "In our tests on five chlorides and bromides, the gap in r²SCAN with a U was up to 1.5 eV too narrow. We have tested no fluoride, whose gap may be several eV too narrow.", "r²SCAN+U can choose the wrong magnetic order, or give one to a crystal that really has none."], "caution": "Some of these results are doubtful; see the notes after them.", "values": {"lines_allowed_by_symmetry": 6, "strongest_line_cm-1": null, "strongest_line_percent_of_area": null, "strongest_line_efficiency_1e-9_per_cm_per_sr": null, "total_efficiency_1e-9_per_cm_per_sr": null, "lines": [{"frequency_cm-1": 92, "symmetry": "Eg", "area_percent_of_strongest": null, "kinetic_energy_and_motion": "F 100%"}, {"frequency_cm-1": 170, "symmetry": "Ag", "area_percent_of_strongest": null, "kinetic_energy_and_motion": "F 100%"}, {"frequency_cm-1": 259, "symmetry": "Ag", "area_percent_of_strongest": null, "kinetic_energy_and_motion": "F 100%"}, {"frequency_cm-1": 279, "symmetry": "Eg", "area_percent_of_strongest": null, "kinetic_energy_and_motion": "F 100%"}, {"frequency_cm-1": 441, "symmetry": "Eg", "area_percent_of_strongest": null, "kinetic_energy_and_motion": "F 100%; stretches Fe–F and Sc–F"}, {"frequency_cm-1": 637, "symmetry": "Ag", "area_percent_of_strongest": null, "kinetic_energy_and_motion": "F 100%; stretches Fe–F and Sc–F"}], "optical_modes_by_where_symmetry_allows_them": {"Raman": "3Ag + 3Eg", "infrared": "4Au + 4Eu"}, "mean_electronic_permittivity_in_PBEsol": null}, "structure": {"cell": {"a": 5.321, "c": 13.724}, "sites": [["Fe", "3a", 0, 0, 0], ["Sc", "3b", 0, 0, 0.5], ["F", "18f", 0.0076, 0.4121, 0.7483]], "relaxed_in": "r²SCAN+U (U = 2.5 eV on Fe)", "starting_structure": "a calculated one, made by putting other elements into a structure from the Materials Project or the Crystallography Open Database and relaxing it with the learned potential PET-OMat"}, "ground_state": {"method": "r²SCAN+U", "program": "dft", "energy_above_hull_meV_per_atom": 8, "magnetic_order": "antiferromagnetic"}, "notes_on_the_results": {"notes": ["By the unsettled areas, the line of largest area, at 170 cm⁻¹ and of symmetry Ag, has an efficiency of 53.6 × 10⁻⁹ per cm and steradian, and 46% of the area of all the lines. Together, they have 116 × 10⁻⁹ per cm and steradian.", "In the vibration at 170 cm⁻¹, with the largest move of an atom taken as 0.1 Å, the first-order changes of length include +0.02 Å for Fe–F (1.94 Å long) and +0.03 Å for Sc–F (2.02 Å long).", "With a least direct gap of only 1.77 eV in PBEsol, the Raman strengths are rough, and in our test a gap of 1.2 eV gave ZnO the wrong strongest line. They grow fast as a gap narrows, so any error in the gap shows in them, and a laser of 2.33 eV that is near the real gap, or above it, gives other strengths, by resonance.", "A separate calculation of its harmonic spectrum, by frozen waves, found no imaginary mode at its own wavevectors."]}, "run_times": {"this_property": ["r²SCAN+U finite-difference Γ-point phonons with their ground state (16 atoms, 49 k-points, spin-polarised): 1.9 min on 16 vCPUs (Intel Xeon).", "PBEsol single point, 2 runs (16 atoms, 49 k-points, spin-polarised): 8 to 11 s each on 4 vCPUs (Intel Xeon).", "PBEsol single point (16 atoms, 196 k-points, spin-polarised): 15 s on 16 vCPUs (Intel Xeon).", "PBEsol DFPT Raman tensors and χ⁽²⁾ with their ground state (16 atoms, 5×5×5 k-mesh, 6×6×6 k-mesh for the field's response in a reduced basis, spin-polarised): 64 min on 16 vCPUs (Intel Xeon).", "PBEsol single point with band energies, 2 runs (16 atoms, 196 k-points, spin-polarised): 11 s (bands at 17 k-points) and 15 s (bands at 48 k-points) on 16 vCPUs (Intel Xeon).", "Together these used 18 vCPU-hours."]}}